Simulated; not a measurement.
{"formula": "BiO(IO3)", "space_group": "Pca2_1", "property": "dielectric response", "method": {"name": "r²SCAN perturbation theory for the field, and r²SCAN+rVV10 finite displacements for the vibrations, at 0 K", "program": "dft", "known_error": "In our tests of r²SCAN on salts of Pb or Bi, without spin–orbit coupling, the static permittivity was typically 17% from the measured one and up to 68% (12 crystals), and no electronic permittivity under 10 was compared with a measurement."}, "notes": ["r²SCAN can greatly overstate the polar distortion of a salt of Pb or Bi, and the frequencies and the static permittivity may then be well off.", "The indices and the reflectance, at normal incidence, hold well below the gap and above the vibrations, and the polarisability is by Clausius and Mossotti's relation. A single permittivity is a mean over directions, and the single index and the reflectance follow from the mean electronic permittivity. The principal indices are listed lowest first, and the birefringence is their spread.", "Tensors have x along a and y in the plane of a and b, and a Born tensor is that of the atom at its site's listed position, with a row for each direction of the field. An element's sites are numbered in the structure's order.", "The listed frequencies are harmonic, at Γ and transverse, with each degenerate set given once. Stability away from Γ wasn't calculated.", "The static permittivity is for a cell that keeps its shape, so it leaves out any part from a piezoelectric strain.", "The remaining notes are on the crystal's structure and ground state.", "Without spin–orbit coupling, a wide gap in r²SCAN+rVV10 of an oxide of Bi is typically within about 10% of the measured edge of absorption.", "With spin–orbit coupling a gap in r²SCAN+rVV10 is usually too narrow, so it needn't be nearer the real one than the gap without."], "values": {"static_permittivity": 28.3, "electronic_permittivity": 5.34, "ionic_permittivity": 23.0, "refractive_index": 2.31, "principal_refractive_indices": [2.228, 2.35, 2.352], "birefringence": 0.124, "reflectance_below_the_gap": 0.157, "electronic_polarisability_Å3_per_formula_unit": 12.5, "static_permittivity_tensor": [[27.8, 0, 0], [0, 17.5, 0], [0, 0, 39.6]], "electronic_permittivity_tensor": [[5.53, 0, 0], [0, 4.96, 0], [0, 0, 5.52]], "born_charges_e": [{"site": "Bi", "mean": 4.69, "tensor": [[4.85, 0.48, -0.22], [0.7, 4.03, -0.04], [0.14, -0.2, 5.18]]}, {"site": "I", "mean": 4.97, "tensor": [[5.35, 0.94, -1.02], [0.51, 4.55, 0.94], [-0.44, 0.41, 5.0]]}, {"site": "O1", "mean": -2.27, "tensor": [[-1.98, 0.84, -0.01], [0.95, -2.84, -0.59], [0.07, -0.97, -1.98]]}, {"site": "O2", "mean": -2.25, "tensor": [[-2.39, -0.59, -1.61], [-0.06, -1.67, -0.36], [-0.97, -0.88, -2.68]]}, {"site": "O3", "mean": -2.85, "tensor": [[-3.12, -0.27, -0.21], [-0.23, -2.13, -0.22], [0.2, -0.19, -3.31]]}, {"site": "O4", "mean": -2.28, "tensor": [[-2.7, 0.68, 1.04], [1.19, -1.94, -0.43], [1.17, -0.02, -2.21]]}], "infrared_active_frequencies_cm-1": [48, 60, 61, 67, 73, 81, 85, 91, 109, 118, 127, 137, 146, 152, 159, 159, 177, 178, 184, 191, 197, 209, 234, 245, 247, 250, 251, 258, 294, 297, 323, 327, 356, 374, 375, 376, 390, 401, 404, 415, 476, 488, 624, 649, 653, 691, 694, 715, 727, 766, 772], "permittivity_that_each_adds": [5.92, 2.55, 0.26, 0.15, 0.71, 0.35, 0.48, 2.28, 0.0, 0.0, 0.47, 0.01, 0.01, 0.04, 0.01, 0.04, 0.08, 0.55, 0.14, 0.02, 0.0, 1.18, 2.83, 1.26, 0.11, 0.06, 0.15, 0.3, 0.16, 0.4, 0.06, 0.16, 0.03, 0.13, 0.02, 0.29, 0.08, 0.1, 0.08, 0.02, 0.3, 0.0, 0.56, 0.07, 0.37, 0.02, 0.0, 0.09, 0.08, 0.0, 0.0], "other_optical_frequencies_cm-1": [62, 70, 82, 94, 130, 137, 186, 198, 246, 281, 315, 356, 397, 411, 499, 630, 679, 779], "highest_polar_longitudinal_frequency_cm-1": 776}, "structure": {"cell": {"a": 5.621, "b": 11.016, "c": 5.702}, "sites": [["Bi", "4a", 0.016, 0.1102, 0], ["I", "4a", 0.0021, 0.368, 0.4776], ["O", "4a", 0.1177, 0.2189, 0.3859], ["O", "4a", 0.1531, 0.7017, 0.227], ["O", "4a", 0.2398, 0.001, 0.7359], ["O", "4a", 0.2418, 0.4315, 0.1342]], "relaxed_in": "r²SCAN+rVV10", "starting_structure": "a measured one from the Crystallography Open Database"}, "ground_state": {"method": "r²SCAN+rVV10", "program": "dft", "energy_above_hull_meV_per_atom": 0, "magnetic_order": "none"}, "notes_on_the_results": {"notes": ["Light that passes straight through the layers has indices of 2.350 and 2.352, which differ by 0.002.", "For a field straight across the layers the static permittivity is 17.5. Of the 23.0 that the ions add to the mean permittivity, 5.92 comes from the vibration at 48 cm⁻¹ (kinetic energy 40% I, 40% Bi and 20% O), 2.83 from that at 234 cm⁻¹ (84% O and 13% I) and 2.55 from that at 60 cm⁻¹ (41% I, 41% Bi and 17% O). The polar vibrations' mean frequency, weighted by what each adds and taken over inverse squares, is 75 cm⁻¹.", "The lowest optical vibration's kinetic energy is 40% I, 40% Bi and 20% O, and the highest one's 93% O."]}, "run_times": {"this_property": ["r²SCAN+rVV10 finite-difference Γ-point phonons with their ground state (24 atoms, 24 k-points): 3.6 min on 16 vCPUs (Intel Xeon).", "r²SCAN DFPT permittivity and Born charges with their ground state (24 atoms, 24 k-points, further k-points of its own for the field's response): 59 s on 16 vCPUs (Intel Xeon).", "Together these used 74 vCPU-minutes."]}}